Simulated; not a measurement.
{"formula": "Li2CdCoF6", "space_group": "R3", "property": "band gap", "method": {"name": "HSE06, without phonons or spin–orbit coupling", "program": "dft", "known_error": "In our tests on 44 magnetic insulators of 3d metals, HSE06 missed the measured gap, mostly an edge of absorption, by 0.7 eV on average, and was usually too wide."}, "notes": ["The least direct gap is taken within one spin.", "HSE06's band edges were sought on its k-mesh, at points where the ground state's bands lie at or near their edges, and where its own levels pointed to a narrower gap. So a place that symmetry doesn't fix is usually taken from those bands, and is only rough.", "Excitations within a partly filled d shell can absorb light far below this gap.", "Coordinates of k are in the reciprocal axes of the conventional cell.", "The remaining notes are on the crystal's structure and ground state.", "r²SCAN+U can choose the wrong magnetic order, or give one to a crystal that really has none."], "caution": "The crystal's structure or ground state is in some doubt; see the notes after the results.", "values": {"band_gap_eV": 4.34, "gap_type": "between opposite spins", "valence_top_at": "near k = (0, 0, 0.65)", "conduction_bottom_at": "Γ", "least_direct_gap_eV": 4.47, "least_direct_gap_at": "Γ", "sizes_of_the_largest_moments_within_atomic_spheres_μB": {"Co": 2.65}}, "structure": {"cell": {"a": 5.236, "c": 13.997}, "sites": [["Li", "3a", 0, 0, 0], ["Li", "3a", 0, 0, 0.4931], ["Cd", "3a", 0, 0, 0.2121], ["Co", "3a", 0, 0, 0.7044], ["F", "9b", 0.0124, 0.3248, 0.0996], ["F", "9b", 0.0195, 0.6263, 0.2719]], "relaxed_in": "r²SCAN+U (U = 2.3 eV on Co)", "starting_structure": "a calculated one from the Alexandria database"}, "ground_state": {"method": "r²SCAN+U", "program": "dft", "energy_above_hull_meV_per_atom": 39, "band_gap_eV": 3.43, "magnetic_order": "ferromagnetic", "kind_of_order_is_decided_in_this_method": false}, "notes_on_the_results": {"notes": ["The valence top is in the minority spin, and the conduction bottom in the other.", "At their nearest, the two edges' k-points lie 0.29 Å⁻¹ apart.", "The remaining notes are on the crystal's structure and ground state.", "The magnetic order is undecided, since the lowest states are too close to rank with confidence.", "The gap depends on the order: in r²SCAN+U and on the same k-points, another state, with opposed spins and no net moment, has a gap that is 0.09 eV wider."]}, "run_times": {"this_property": ["HSE06 single point with band energies (10 atoms, 4×4×4 k-mesh, bands at 1 k-point, spin-polarised): 13 s on 16 vCPUs (AMD EPYC)."]}}